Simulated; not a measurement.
{"formula": "Ag3Au5", "space_group": "Pmm2", "property": "Bader charges", "method": {"name": "r²SCAN, with Bader's analysis of the density", "program": "our DFT code", "known_error": "In our tests on over 100 crystals, our DFT code's and VASP's mean charges of an element differed by 0.01 e in the median, and by about 0.3 e at most, in perchlorates, where our DFT code's match a calculation with all the electrons."}, "notes": ["Sites are numbered by element in the order of the structure's list, and are given only where an element's atoms differ by 0.05 e or more.", "A Bader charge is not an oxidation state: in a salt it's usually smaller, and in an alloy it also counts how the atoms share the space.", "Our own script averages the atoms' charges, and gives any maximum of the density on a bond between two like atoms of a non-metal or metalloid to those atoms.", "Electrons between the atoms, as in an electride, count as an atom's unless the density has a maximum there.", "The values leave out spin–orbit coupling."], "caution": "The crystal's structure or ground state is in some doubt; see the notes after the results.", "values": {"mean_charges_e": {"Ag": 0.22, "Au": -0.13}, "charges_of_unlike_sites_e": {"Au1": -0.17, "Au2": -0.11, "Au3": -0.16, "Au4": -0.11}, "mean_basin_volumes_Å3": {"Ag": 15.7, "Au": 18.4}}, "structure": {"cell": {"a": 4.139, "b": 5.795, "c": 5.807}, "sites": [["Ag", "1a", 0, 0, 0], ["Ag", "2h", 0.5, 0.2495, 0.2495], ["Au", "1a", 0, 0, 0.4971], ["Au", "1b", 0, 0.5, 0.4961], ["Au", "1b", 0, 0.5, 1.0001], ["Au", "2h", 0.5, 0.2488, 0.7514]], "relaxed_in": "r²SCAN", "starting_structure": "a calculated one from the Alexandria database"}, "ground_state": {"method": "r²SCAN", "program": "our DFT code", "energy_above_hull_meV_per_atom": 9, "magnetic_order": "none"}, "notes_on_the_results": {"notes": ["The remaining notes are on the crystal's structure and ground state.", "Another structure of this formula, one from Alexandria in space group Cmmm, lies 9 meV per atom below the crystal."]}, "run_times": {"this_property": ["Our DFT code, r²SCAN single point with Bader charges (8 atoms, 576 k-points): 68 s on 4 vCPUs (Intel Xeon)."]}}